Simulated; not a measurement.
{"material": "ZrO2 with Be on 9.38% of the cation sites and compensating vacancies on 4.69% of the O sites, stress-free", "series": ["ZrO2 with 3 X on cation sites and 3 anion vacancies, in a cell of 32 formula units, stress-free: the element X changes", "Fluorite oxides with 3 Be on cation sites and 3 anion vacancies, in a cell of 32 formula units, stress-free: the host changes", "ZrO2 with n Be on cation sites and n anion vacancies, in a cell of 32 formula units, stress-free: the number n changes"], "method": "Plane-wave PAW DFT in our DFT code, with static nuclei, in a neutral periodic cell of 32 formula units, Zr29Be3O61. Structures were searched with the learned potential PET-MAD, which also proposed the steps, and relaxed on r²SCAN+rVV10's forces at the k-point (¼, ¼, ¼). Values in r²SCAN, PBEsol and LDA are each relaxed again in that functional, on its own lattice, and HSE06's are single points on the r²SCAN+rVV10 structures. Energies, gaps and charges are taken on four k-points that include Γ, after a search for lower electronic states, which also tries spin in the main method, and in the others if the gap is narrow. A gap is between the last filled and the first empty level there, a defect's included. The smooth cutoff is centred at 570 eV, or 510 eV in HSE06. The cell's edges are free and its angles held, but for the monoclinic phase's own. The polar phase's long axis is a, its polar and spacer layers alternate along b, and its polar axis is c. Space groups are those of the pure oxides. Each phase was tested for a plateau by relaxing its atoms further, towards 0.001 eV/Å, and then its cell if they moved, and any fall of over 0.5 meV per formula unit was kept. The cations are in one fixed quasi-random arrangement. Coordinations are Hoppe's effective ones, with their weighted bond lengths. PET-MAD tried each compensating vacancy or guest anion on each site in turn, separately in each stress-free phase. With several such vacancies that reaches only a few of their arrangements, so a phase's lowest one may lie several to tens of meV per formula unit under the one that is given. The search for the tetragonal phase leans against forms in which Hf and Zr lose their eighth bond, and of two searches for a sevenfold phase, one that keeps it whole is preferred to one that half collapses. Two cells' levels are lined up by the mean electrostatic potential at their O atoms. There is no vibrational, surface or interface energy.", "known_errors": ["The checks against measurements give mean differences, for r²SCAN+rVV10 unless another method is named. Our marks were set beforehand. A value's is in brackets, and changes between compositions or stresses have to be within 50% of their size, with 80% going the right way.", "The polar phase's lattice constants, against measured ones of HfO2 with Ce, Y or Zr and of ZrO2: 0.6% off on 16 values (mark 1%). This met our marks.", "The HSE06 gap, against a film of Hf0.5Zr0.5O2: 6% too high on 1 value (mark 10%). This met our marks.", "The tetragonal phase's energy over the monoclinic's at 0 K, against the heats of that change in hot HfO2 and ZrO2: 28% too high on 2 values (mark 30%); the change is 98% off. This missed our marks.", "Whether the dopants with which one lab found a high remanent polarisation (Y, La, Sr, Ba, Nd, Sm and Er) favour polar over monoclinic HfO2, at 6.25%, more than those with a low one (Al, Ga, In, Mg, Co and Ni): 42 of 42 pairs go the right way. This met our marks. The order within either group wasn't tested.", "Which way HfO2's phases move with more Y, Sr, Ba, Mg or Ce, against experiment: 5 of 6 go the right way. This met our marks. The wrong one is Mg's.", "Other dopants weren't checked, nor the effects of vacancies or strain.", "VASP's r²SCAN+rVV10 differs by 6% on 23 energies (of 36 meV per formula unit on average).", "In undoped crystals, on 33 energies (of 47 meV per formula unit on average), the differences from the RPA are 6% for r²SCAN+rVV10, 33% for r²SCAN, 13% for PBEsol, 35% for LDA and 50% for HSE06.", "A doped cell's stress-free phases are searched twice, the second time harder. So a lower form may remain.", "Another quasi-random arrangement of the dopants changed 84 energies between phases by 24% on average, and 28 meV per formula unit at most."], "doubts": ["Some of these results are doubtful; see the notes after them."], "energy_over_the_polar_phase_meV_per_formula_unit": {"monoclinic (P2₁/c)": {"r²SCAN+rVV10": -51.8, "r²SCAN": -65.7, "PBEsol": -62.4, "LDA": -51.3, "HSE06": -78.3, "methods_agree_on_the_sign": "yes"}, "antipolar orthorhombic (Pbca)": {"r²SCAN+rVV10": -27.5, "r²SCAN": -24.3, "PBEsol": -18.6, "LDA": -20.3, "HSE06": -21.9, "methods_agree_on_the_sign": "yes"}, "tetragonal (P4₂/nmc)": {"r²SCAN+rVV10": -109.8, "PBEsol": -101.5, "LDA": -114.3, "HSE06": -103.5, "methods_agree_on_the_sign": "yes among these, but there is no value in r²SCAN"}}, "lowest_of_these": {"r²SCAN+rVV10": "tetragonal", "PBEsol": "tetragonal", "LDA": "tetragonal", "HSE06": "tetragonal"}, "r²SCAN+rVV10_over_the_polar_phase_in_two_other_quasi_random_arrangements_searched_once_meV_per_formula_unit": [{"monoclinic": -11.7, "antipolar": -4.6, "tetragonal": -62.7}, {"monoclinic": -27.3, "antipolar": -4.3, "tetragonal": -72.1}], "changes": {"from": "ZrO2, stress-free", "the monoclinic (P2₁/c) phase's energy over the polar phase's, in meV per formula unit": {"r²SCAN+rVV10": -17.6, "r²SCAN": -15.3, "PBEsol": -9.7, "LDA": -11.8, "HSE06": -15.6, "methods_agree_on_the_sign": "yes"}, "the antipolar orthorhombic (Pbca) phase's energy over the polar phase's, in meV per formula unit": {"r²SCAN+rVV10": -13.7, "r²SCAN": -14.3, "PBEsol": -7.4, "LDA": -7.1, "HSE06": -14.5, "methods_agree_on_the_sign": "yes"}, "the tetragonal (P4₂/nmc) phase's energy over the polar phase's, in meV per formula unit": {"r²SCAN+rVV10": -136.6, "PBEsol": -127.5, "LDA": -124.4, "HSE06": -135.2, "methods_agree_on_the_sign": "yes among these, but there is no value in r²SCAN"}, "the polar phase's gap, in eV": {"r²SCAN+rVV10": -0.23, "r²SCAN": -0.2, "PBEsol": -0.18, "LDA": -0.21, "HSE06": -0.25, "methods_agree_on_the_sign": "yes"}, "the polar phase's last filled and first empty levels, in eV": {"HSE06": [0.04, -0.2]}}, "phases": {"polar orthorhombic (Pca2₁)": {"search": "PET-MAD relaxed 483 starts, of which 150 kept this phase, and r²SCAN+rVV10 refined 10.", "r²SCAN+rVV10": {"a_b_c_A": [5.247, 5.068, 5.083], "volume_per_cation_site_A3": 33.79, "by_element": {"Be": {"coordination": 3.3, "bond_A": 1.602, "bader_charge_e": 1.76}, "Zr": {"coordination": 6.4, "bond_A": 2.132, "bader_charge_e": 2.68}, "O": {"coordination": 3.0, "bond_A": 2.06, "bader_charge_e": -1.36}}, "mean_anion_shifts_from_fluorite_A": {"tetragonal_along_a": 0.28, "polar_along_c": 0.184, "antipolar_along_c": 0.218}, "rms_shift_from_the_pure_phase_A": 0.35}, "r²SCAN": {"a_b_c_A": [5.261, 5.08, 5.097]}, "PBEsol": {"a_b_c_A": [5.235, 5.058, 5.073]}, "LDA": {"a_b_c_A": [5.191, 5.022, 5.033]}, "gap_eV": {"r²SCAN+rVV10": 4.17, "r²SCAN": 4.2, "PBEsol": 3.69, "LDA": 3.69, "HSE06": 5.27}, "lowest_sites_found": [{"what": "anion vacancy", "bonded_sites": ["Be", "Zr", "Zr"], "nearest_dopant_A": 2.1, "nearest_vacancy_A": 3.0}, {"what": "anion vacancy", "bonded_sites": ["Zr", "Zr", "Zr"], "nearest_dopant_A": 4.4, "nearest_vacancy_A": 7.0}, {"what": "anion vacancy", "bonded_sites": ["Zr", "Zr", "Zr"], "nearest_dopant_A": 3.6, "nearest_vacancy_A": 3.0}]}, "monoclinic (P2₁/c)": {"search": "PET-MAD relaxed 211 starts, of which 209 kept this phase, and r²SCAN+rVV10 refined 18.", "r²SCAN+rVV10": {"a_b_c_A": [5.313, 5.137, 5.187], "angles_deg": [90.0, 90.0, 99.0], "volume_per_cation_site_A3": 34.96, "by_element": {"Be": {"coordination": 3.0, "bond_A": 1.553, "bader_charge_e": 1.76}, "Zr": {"coordination": 6.5, "bond_A": 2.132, "bader_charge_e": 2.68}, "O": {"coordination": 3.0, "bond_A": 2.05, "bader_charge_e": -1.36}}}, "r²SCAN": {"a_b_c_A": [5.335, 5.157, 5.192], "angles_deg": [90.0, 90.0, 99.1]}, "PBEsol": {"a_b_c_A": [5.305, 5.132, 5.178], "angles_deg": [90.0, 90.0, 99.3]}, "LDA": {"a_b_c_A": [5.256, 5.09, 5.143], "angles_deg": [90.0, 90.0, 99.3]}, "gap_eV": {"r²SCAN+rVV10": 3.89, "r²SCAN": 3.97, "PBEsol": 3.52, "LDA": 3.45, "HSE06": 5.03}, "last_filled_and_first_empty_levels'_shifts_from_the_polar_phase_eV": {"HSE06": [0.01, -0.23]}, "lowest_sites_found": [{"what": "anion vacancy", "bonded_sites": ["Be", "Zr", "Zr"], "nearest_dopant_A": 2.0, "nearest_vacancy_A": 2.8}, {"what": "anion vacancy", "bonded_sites": ["Be", "Be", "Zr", "Zr"], "nearest_dopant_A": 2.2, "nearest_vacancy_A": 5.4}, {"what": "anion vacancy", "bonded_sites": ["Be", "Zr", "Zr"], "nearest_dopant_A": 2.1, "nearest_vacancy_A": 2.8}]}, "antipolar orthorhombic (Pbca)": {"search": "PET-MAD relaxed 259 starts, of which 213 kept this phase, and r²SCAN+rVV10 refined 18.", "r²SCAN+rVV10": {"a_b_c_A": [5.217, 5.063, 5.086], "volume_per_cation_site_A3": 33.59, "by_element": {"Be": {"coordination": 3.0, "bond_A": 1.562, "bader_charge_e": 1.76}, "Zr": {"coordination": 6.5, "bond_A": 2.136, "bader_charge_e": 2.68}, "O": {"coordination": 3.0, "bond_A": 2.053, "bader_charge_e": -1.36}}}, "r²SCAN": {"a_b_c_A": [5.228, 5.078, 5.101]}, "PBEsol": {"a_b_c_A": [5.207, 5.054, 5.077]}, "LDA": {"a_b_c_A": [5.167, 5.016, 5.037]}, "gap_eV": {"r²SCAN+rVV10": 4.13, "r²SCAN": 4.15, "PBEsol": 3.65, "LDA": 3.64, "HSE06": 5.25}, "last_filled_and_first_empty_levels'_shifts_from_the_polar_phase_eV": {"HSE06": [-0.1, -0.12]}, "lowest_sites_found": [{"what": "anion vacancy", "bonded_sites": ["Be", "Zr", "Zr", "Zr"], "nearest_dopant_A": 2.2, "nearest_vacancy_A": 2.9}, {"what": "anion vacancy", "bonded_sites": ["Be", "Be", "Zr", "Zr"], "nearest_dopant_A": 2.2, "nearest_vacancy_A": 3.7}, {"what": "anion vacancy", "bonded_sites": ["Be", "Zr", "Zr"], "nearest_dopant_A": 2.0, "nearest_vacancy_A": 2.9}]}, "tetragonal (P4₂/nmc)": {"search": "PET-MAD relaxed 251 starts, of which 207 kept this phase, and r²SCAN+rVV10 refined 6.", "r²SCAN+rVV10": {"a_b_c_A": [5.132, 5.111, 5.084], "volume_per_cation_site_A3": 33.34, "by_element": {"Be": {"coordination": 3.5, "bond_A": 1.604, "bader_charge_e": 1.76}, "Zr": {"coordination": 6.5, "bond_A": 2.139, "bader_charge_e": 2.69}, "O": {"coordination": 3.1, "bond_A": 2.068, "bader_charge_e": -1.36}}, "rms_shift_from_the_pure_phase_A": 0.41, "share_of_Hf_and_Zr_with_eight_bonds_of_those_that_vacancies_allow": 0.5}, "PBEsol": {"a_b_c_A": [5.118, 5.1, 5.075]}, "LDA": {"a_b_c_A": [5.076, 5.058, 5.032]}, "gap_eV": {"r²SCAN+rVV10": 4.4, "PBEsol": 3.9, "LDA": 3.9, "HSE06": 5.53}, "last_filled_and_first_empty_levels'_shifts_from_the_polar_phase_eV": {"HSE06": [-0.1, 0.16]}, "lowest_sites_found": [{"what": "anion vacancy", "bonded_sites": ["Be", "Zr", "Zr", "Zr"], "nearest_dopant_A": 2.1, "nearest_vacancy_A": 3.3}, {"what": "anion vacancy", "bonded_sites": ["Be", "Zr", "Zr", "Zr"], "nearest_dopant_A": 2.1, "nearest_vacancy_A": 6.3}, {"what": "anion vacancy", "bonded_sites": ["Be", "Zr", "Zr", "Zr"], "nearest_dopant_A": 2.1, "nearest_vacancy_A": 3.3}]}, "non-polar orthorhombic (Pbcn)": {"search": "PET-MAD relaxed 507 starts, of which 0 kept this phase, and r²SCAN+rVV10 refined 2.", "not_found": "In r²SCAN+rVV10 it relaxed to a structure nearer to the tetragonal phase. It ended 0.43 Å rms from the pure tetragonal phase, with 10 atoms over 0.7 Å from its sites, and 19% of the way to the polar phase. That end lies at -84.5 meV per formula unit from the polar phase."}}, "r²SCAN+rVV10_structure_of_the_polar_phase": {"cell_A": [[10.495, 0.0, 0.0], [0.0, 10.136, 0.0], [0.0, 0.0, 10.166]], "fractional_positions": {"Be": "0.0417 0.9150 0.0124; 0.3127 0.4566 0.3324; 0.5408 0.4197 0.5046", "Zr": "0.0187 0.0096 0.4955; 0.9760 0.2270 0.2323; 0.9841 0.2435 0.7363; 0.0113 0.5370 0.0021; 0.0084 0.5128 0.4890; 0.9838 0.7557 0.2499; 0.9845 0.7519 0.7431; 0.2282 0.0201 0.2388; 0.2177 0.0342 0.7779; 0.2623 0.2669 0.0061; 0.2595 0.2472 0.5022; 0.2316 0.5254 0.7392; 0.2699 0.7390 0.9975; 0.2524 0.7297 0.4677; 0.4997 0.0096 0.9983; 0.5080 0.0148 0.4975; 0.4822 0.2527 0.2446; 0.4803 0.2520 0.7506; 0.5227 0.5170 0.9962; 0.4800 0.7420 0.2524; 0.4954 0.7408 0.7439; 0.7235 0.0110 0.2443; 0.7295 0.0239 0.7525; 0.7436 0.2512 0.0075; 0.7647 0.2428 0.4894; 0.7302 0.5291 0.2644; 0.7324 0.5154 0.7312; 0.7657 0.7524 0.9999; 0.7584 0.7540 0.5001", "O": "0.1396 0.1809 0.1355; 0.1096 0.1483 0.3765; 0.1266 0.1488 0.6239; 0.1177 0.1748 0.8699; 0.1838 0.4126 0.4231; 0.0649 0.4145 0.6744; 0.1648 0.4256 0.9371; 0.1156 0.6674 0.1087; 0.0973 0.6458 0.3690; 0.1234 0.6450 0.6095; 0.1240 0.6586 0.8599; 0.0556 0.9294 0.1664; 0.1736 0.9067 0.4057; 0.0933 0.9051 0.6696; 0.1703 0.9176 0.9365; 0.3776 0.1208 0.1271; 0.3612 0.1195 0.3756; 0.3763 0.1073 0.6324; 0.3577 0.1242 0.8847; 0.3329 0.3722 0.1910; 0.4249 0.3642 0.4251; 0.3129 0.3495 0.6812; 0.4345 0.3502 0.9315; 0.4021 0.6319 0.1045; 0.3500 0.6089 0.3504; 0.3543 0.6671 0.6325; 0.3743 0.6018 0.8669; 0.3158 0.8572 0.1627; 0.4202 0.8493 0.4269; 0.4085 0.8601 0.8902; 0.6162 0.1417 0.1204; 0.6114 0.1533 0.3725; 0.6317 0.1547 0.6233; 0.5996 0.1424 0.8754; 0.6154 0.3894 0.1540; 0.6677 0.4094 0.4247; 0.5618 0.4127 0.6578; 0.6862 0.4084 0.8983; 0.6385 0.6421 0.1219; 0.6259 0.6643 0.3651; 0.6368 0.6576 0.6265; 0.6208 0.6497 0.8735; 0.5606 0.9085 0.1706; 0.6760 0.9228 0.4297; 0.5601 0.9170 0.6731; 0.6752 0.9143 0.9257; 0.8504 0.1224 0.1281; 0.8663 0.1093 0.3709; 0.8828 0.1099 0.6188; 0.8436 0.1651 0.8589; 0.9160 0.3625 0.0771; 0.9112 0.3627 0.3721; 0.8282 0.3580 0.6474; 0.8808 0.6141 0.1362; 0.8614 0.6192 0.3829; 0.8824 0.6188 0.6237; 0.8704 0.6048 0.8738; 0.8094 0.8457 0.1802; 0.9261 0.8512 0.4300; 0.8208 0.8577 0.6850; 0.9355 0.8423 0.9350"}}, "notes_on_the_results": {"doubts": ["Of two searches for the stress-free polar phase, before any neutral vacancy was added, the less distorted cell was kept, which lay 24% of the way to another phase or variant. The other, at 27%, was 17 meV per formula unit lower in r²SCAN+rVV10.", "The cell that is listed as tetragonal is so only on average. It has distorted with the cell's own period, and only 50% of the Hf and Zr that could have eight bonds keep them. An undistorted tetragonal phase would lie higher.", "In r²SCAN, the tetragonal phase distorted past our own limits for counting it as that phase. It ended 0.42 Å rms from the pure tetragonal phase, with 6 atoms over 0.7 Å from its sites, and 19% of the way to the polar phase."]}, "run_times": ["one phase's search with PET-MAD, and its r²SCAN+rVV10 relaxations in our DFT code, 20 runs (93 atoms): 673 to 7,490 s each on 8 vCPUs (AMD EPYC).", "tighter r²SCAN+rVV10 relaxations of the phases in our DFT code, 12 runs (93 atoms): 40 to 145 s each on 8 vCPUs (AMD EPYC, Intel Xeon).", "r²SCAN+rVV10 single points in our DFT code, with a search for lower electronic states and Bader charges (93 atoms): 516 s on 16 vCPUs (AMD EPYC).", "the phases, bands and saddle relaxed again in r²SCAN, in our DFT code, with steps from PET-MAD (93 atoms): 248 s on 8 vCPUs (AMD EPYC).", "tighter r²SCAN relaxations of the phases in our DFT code (93 atoms): 1,247 s on 8 vCPUs (Intel Xeon).", "r²SCAN single points in our DFT code, with a search for lower electronic states (93 atoms): 136 s on 16 vCPUs (AMD EPYC).", "the phases, bands and saddle relaxed again in PBEsol, in our DFT code, with steps from PET-MAD (93 atoms): 186 s on 8 vCPUs (AMD EPYC).", "tighter PBEsol relaxations of the phases in our DFT code (93 atoms): 254 s on 8 vCPUs (Intel Xeon).", "PBEsol single points in our DFT code, with a search for lower electronic states (93 atoms): 48 s on 16 vCPUs (AMD EPYC).", "the phases, bands and saddle relaxed again in LDA, in our DFT code, with steps from PET-MAD (93 atoms): 196 s on 8 vCPUs (AMD EPYC).", "tighter LDA relaxations of the phases in our DFT code (93 atoms): 128 s on 8 vCPUs (Intel Xeon).", "LDA single points in our DFT code, with a search for lower electronic states (93 atoms): 43 s on 16 vCPUs (AMD EPYC).", "HSE06 single points in our DFT code, with a search for lower electronic states (93 atoms): 41 s on one H200.", "r²SCAN+rVV10 single points in our DFT code, with a search for lower electronic states, 2 runs (93 atoms): 107 to 129 s each on 16 vCPUs (AMD EPYC)."]}